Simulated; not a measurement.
{"formula": "BiCuSnS4", "space_group": "Imma", "property": "Seebeck coefficient against doping and temperature", "of": {"carriers": "electrons"}, "method": {"name": "Boltzmann equation at a constant relaxation time, on r²SCAN's bands with spin–orbit coupling", "program": "The DFT code and BoltzTraP2 26.3.1", "known_error": "In our tests on six undoped semimetals at 300 K, it had the wrong sign in four, and missed the measured coefficients by 9 to 177 μV/K. In later tests with the DFT code on ScAs and WSi₂, whose bands overlap by over 1 eV, it had the right signs, and missed their small coefficients by up to 7 μV/K. In our tests on 18 doped crystals with gaps under 1 eV in r²SCAN, it missed 76 measured coefficients by 24 μV/K in the median, and nine in ten by under 100."}, "notes": ["BoltzTraP2 interpolated the bands from 372 k-points that symmetry leaves distinct, and misses further points near the edges by about 1 meV.", "Each mass is that of one parabolic band with as many electrons and the same conductivity or Seebeck coefficient. Those are of the electrons alone, and count the undoped crystal's own among them.", "The values without an axis are for grains of all orientations side by side.", "While one sign of carrier conducts, the coefficient depends on how the relaxation time changes with energy, and not on its length. The second set of values has scattering in proportion to the density of states, which in doped crystals missed measurements by more, nearly always falling short, and sometimes had the wrong sign. Among undoped semimetals it had the measured sign in CoSi, NbP, NbAs, TaAs and ScAs, but on r²SCAN's bands not in Fe₂VAl.", "Doping only moves the Fermi level in the static crystal's bands, which is crude at 10²¹ per cm³. Phonon drag and polarons are left out, and whether the crystal can be so doped or so heated isn't calculated.", "The remaining notes are on the crystal's structure and ground state.", "r²SCAN puts Cu's and Ag's filled d levels too high, so such a compound's gap is typically 0.6 to 1.1 eV too narrow, and can close."], "caution": "Some of these results are doubtful; see the notes after them.", "values": {"net_doping_per_cm3": [1e+18, 1e+19, 1e+20, 1e+21], "seebeck_coefficient_microvolt_per_K": {"300 K": [-10, -30, -68, null], "600 K": [-37, -44, -92, -42], "900 K": [-56, -59, -86, -61]}, "seebeck_coefficient_with_scattering_by_density_of_states_microvolt_per_K": {"300 K": [-73, -65, 3, null], "600 K": [-56, -54, -38, -7], "900 K": [-66, -65, -60, -14]}, "seebeck_coefficient_by_axis_microvolt_per_K": {"a": {"300 K": [-38, -48, -51, null], "600 K": [-45, -50, -80, -45], "900 K": [-62, -64, -85, -64]}, "b": {"300 K": [23, -2, -79, null], "600 K": [-8, -19, -95, -40], "900 K": [-31, -36, -76, -59]}, "c": {"300 K": [4, -22, -82, null], "600 K": [-49, -57, -102, -40], "900 K": [-71, -74, -95, -58]}}, "conductivity_over_relaxation_time_1e18_per_ohm_m_s": {"300 K": [2.8, 2.9, 7.3, null], "600 K": [6.4, 6.5, 8.8, 50], "900 K": [11, 11, 13, 48]}, "conductivity_over_relaxation_time_by_axis_1e18_per_ohm_m_s": {"a": {"300 K": [3.8, 4.1, 9.1, null], "600 K": [7.6, 7.7, 10, 52], "900 K": [12, 12, 14, 50]}, "b": {"300 K": [2.0, 2.1, 5.1, null], "600 K": [5.1, 5.2, 6.9, 45], "900 K": [9.8, 9.9, 11, 43]}, "c": {"300 K": [2.5, 2.6, 7.7, null], "600 K": [6.6, 6.7, 9.4, 53], "900 K": [12, 12, 14, 51]}}, "undoped_seebeck_coefficient_microvolt_per_K": {"300 K": -8, "600 K": -36, "900 K": -55}, "undoped_seebeck_coefficient_with_scattering_by_density_of_states_microvolt_per_K": {"300 K": -74, "600 K": -56, "900 K": -66}, "undoped_seebeck_coefficient_by_axis_microvolt_per_K": {"a": {"300 K": -37, "600 K": -44, "900 K": -61}, "b": {"300 K": 26, "600 K": -7, "900 K": -30}, "c": {"300 K": 7, "600 K": -49, "900 K": -70}}, "undoped_conductivity_over_relaxation_time_1e18_per_ohm_m_s": {"300 K": 2.8, "600 K": 6.4, "900 K": 11}, "undoped_conductivity_over_relaxation_time_by_axis_1e18_per_ohm_m_s": {"a": {"300 K": 3.8, "600 K": 7.6, "900 K": 12}, "b": {"300 K": 2.0, "600 K": 5.1, "900 K": 9.8}, "c": {"300 K": 2.5, "600 K": 6.6, "900 K": 12}}, "undoped_carriers_of_each_sign_per_cm3": {"300 K": 2.4e+19, "600 K": 6.8e+19, "900 K": 1.4e+20}, "fermi_level_above_the_conduction_band_bottom_eV": {"300 K": [0.07, 0.08, 0.18, null], "600 K": [0.12, 0.12, 0.18, 0.52], "900 K": [0.15, 0.16, 0.19, 0.51]}, "conductivity_mass_in_electron_masses": {"300 K": [0.32, 0.32, 0.39, null], "600 K": [0.39, 0.39, 0.42, 0.56], "900 K": [0.44, 0.44, 0.46, 0.59]}, "seebeck_mass_in_electron_masses": {"300 K": [0.36, 0.36, 0.52, null], "600 K": [0.51, 0.52, 0.59, 0.7], "900 K": [0.62, 0.62, 0.65, 0.69]}, "highest_power_factor_over_relaxation_time_1e10_W_per_m_K2_s": {"300 K": 4.4, "600 K": 14, "900 K": 22}, "doping_at_that_power_factor_per_cm3": {"300 K": 2e+20, "600 K": 3e+20, "900 K": 5e+20}, "seebeck_coefficient_at_that_power_factor_microvolt_per_K": {"300 K": -55, "600 K": -82, "900 K": -90}, "with_a_coefficient_of_at_least_100_microvolt_per_K": {"highest_power_factor_over_relaxation_time_1e10_W_per_m_K2_s": {"900 K": 20}, "doping_at_that_power_factor_per_cm3": {"900 K": 3e+20}, "seebeck_coefficient_at_that_power_factor_microvolt_per_K": {"900 K": -100}}, "overlap_of_these_bands_eV": 0.03}, "structure": {"cell": {"a": 7.62, "b": 7.738, "c": 10.723}, "sites": [["Bi", "4c", 0.25, 0.25, 0.25], ["Cu", "4e", 0, 0.25, 0.6331], ["Sn", "4a", 0, 0, 0], ["S", "8h", 0, 0.0107, 0.7598], ["S", "8i", 0.239, 0.25, 0.9893]], "relaxed_in": "r²SCAN", "starting_structure": "a calculated one from the Alexandria database"}, "ground_state": {"method": "r²SCAN", "program": "dft", "energy_above_hull_meV_per_atom": 57, "magnetic_order": "none"}, "notes_on_the_results": {"notes": ["The undoped crystal's own electrons and holes change the coefficient by 10 μV/K or more up to 10¹⁹ per cm³ at 300 K, up to 10²⁰ at 600 K and up to 10²⁰ at 900 K, and the second set's often at heavier doping and lower temperature too. Those values hang on the overlap, and on giving electrons and holes the same relaxation time. r²SCAN can close a real gap. HSE06 gives these bands a gap of 0.29 eV.", "The bands have an overlap of 0.03 eV, against a gap or overlap of under 0.05 eV without spin–orbit coupling. A narrow gap or an overlap can change much with the method, and these results with it.", "Within 0.3 eV of their bottom, the conduction bands have minima at Γ (one valley) and at Γ (one valley, 0.18 eV higher).", "If the real crystal has a gap, even HSE06 may leave it too narrow or closed, since the structure was relaxed without one, which can move the bonds that set it.", "The undoped values hang on the overlap, and the coefficient above all on the assumption that electrons and holes have the same relaxation time.", "A null Seebeck coefficient at one doping is where the Fermi level would lie over 0.5 eV beyond the overlap, which wasn't calculated.", "The highest power factor is sought among the dopings of 10¹⁷ to 10²¹ per cm³ that give the coefficient the carriers' own sign, and leave the Fermi level within 0.5 eV of the overlap. At 300, 600 and 900 K its coefficient is under 100 μV/K in size, so the carriers' own conduction of heat would leave a poor thermoelectric.", "The remaining notes are on the crystal's structure and ground state.", "Spin–orbit coupling takes the ground state's density of states at the Fermi level from 0.03 to 0.09 per eV per atom."]}, "run_times": {"this_property": ["r²SCAN+SOC single point with band energies, 3 runs (14 atoms, 192 k-points): from 20 s (bands at 27 k-points) to 90 s (bands at 148 k-points) on 16 vCPUs, summing to 2.9 min.", "BoltzTraP2, band interpolation and Boltzmann transport (14 atoms, 10 bands, 372 irreducible k-points): 4 s on 4 vCPUs (Intel Xeon).", "BoltzTraP2, band interpolation and search for valleys (14 atoms, 10 bands, 372 irreducible k-points): 3 s on 4 vCPUs (Intel Xeon).", "Together these used 47 vCPU-minutes."]}}